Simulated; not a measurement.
{"material": "monolayer SnS on TiN(100)", "family": "contacts to monolayer semiconductors", "design": {"channel": "SnS", "contact": "TiN", "face": null}, "system": "monolayer SnS on TiN(100)", "channel": "SnS", "contact": "TiN", "contact_structure": "rock salt", "contact_face": "(100)", "method": "One unstrained sheet on a slab of the contact, relaxed in r²SCAN+rVV10 by our DFT code, with 0.1 eV of Gaussian smearing, from a structure that the learned potential PET-MAD had chosen and relaxed. The free sheet's HSE06 band edges, with spin–orbit shifts from r²SCAN in VASP, are placed by the electrostatic potential at the sheet's innermost atoms. The values are the cells' weighted mean.", "check_against_measurements": {"summary": "Against published spectra of 18 monolayers on clean conductors (such as those of Bruix et al.), hole barriers were 0.20 eV off (root mean square, and 0.64 at worst), and the change from one channel to another 0.13 eV off, while three monolayer transistors' electron barriers (Xing et al. and Liu et al.) were 0.16 to 0.63 eV under the calculated ones. The change from one contact to another is much less sure: in those spectra it was 0.23 eV off, no better than predicting no change (0.20), and in devices, mostly of thicker flakes that were calculated as one sheet, it was 0.34 eV off against 0.42, a gain that rests on one laboratory's series, with only 5 of 14 large calculated changes measured at half their size or more. One more measured contact gave no result, as its relaxation didn't settle. A later comparison, with one spectrum each of MoSSe, WSSe, PtTe₂, phosphorene, arsenene and PbI₂ (such as that of Sakano et al.), was worse: their hole barriers were 0.38 eV off (0.73 for phosphorene), and a change of channel 0.41 eV, against 0.73 for predicting none. Beyond those, only the dichalcogenides of Mo and W, PtSe₂, InSe and GaSe were compared. The other properties, the metallic compounds and most of the other contacts weren't.", "properties": {"electron barrier": {"bar": "missed, with an error of 0.23 eV in a change of contact in spectra, against 0.20 for predicting no change, though it met the bar in devices and, over all the spectra, for a change of channel", "least_change_taken_as_resolved": "0.45 eV"}, "hole barrier": {"bar": "missed, with an error of 0.23 eV in a change of contact in spectra, against 0.20 for predicting no change, though it met the bar in devices and, over all the spectra, for a change of channel", "least_change_taken_as_resolved": "0.45 eV"}}, "failed": {"a barrier's change between two contacts, against spectra": "an error in a change of 0.23 eV, against a bar of 0.40 and 0.20 for predicting no change, though it beat that against devices"}}, "limits": "This is an ideal, clean and static contact to an undoped sheet, unlike a metal that is evaporated straight onto one. The free sheet's edges are moved rigidly, which leaves out the contact's screening of the gap and the mixing of their states. Barriers read from transistors can be far lower. Only pure Fe, Co and Ni have spin, and no charge density wave is looked for, though a contact's free top layer can relax into one. The sheet can shift one thin slab's work function by up to about 0.3 eV.", "definitions": "The electron barrier is the sheet's conduction edge less the Fermi level, and the hole barrier the Fermi level less its valence edge. The spacing is between the two facing planes of atoms. The work of separation parts the two without letting either relax.", "free_sheet": {"structure": "puckered", "lattice_A": [3.959, 4.351], "ionisation_energy_eV": 5.134, "electron_affinity_eV": 2.996}, "values": {"electron_barrier_eV": 0.248, "hole_barrier_eV": 1.89, "work_function_of_slab_underside_eV": 2.796, "vacuum_level_change_on_adding_sheet_eV": 0.517, "rigid_work_of_separation_J_per_m2": 0.655, "spacing_between_outer_planes_A": 2.977}, "cells": [{"contact_thickness": "5 planes", "contact_strains": [-0.006, -0.0291], "area_A2": 103.35, "weight": 0.5, "values": {"electron_barrier_eV": 0.236, "hole_barrier_eV": 1.901, "work_function_of_slab_underside_eV": 2.77, "vacuum_level_change_on_adding_sheet_eV": 0.533, "rigid_work_of_separation_J_per_m2": 0.668, "spacing_between_outer_planes_A": 2.962}, "largest_force_eV_per_A": 0.028, "structure_from_learned_potential": {"cell_A": [[0.0, 8.701, 0.0], [-11.878, 0.0, 0.0], [0.0, 0.0, 28.707]], "symbols": ["Sn", "Sn", "S", "S", "Sn", "Sn", "S", "S", "Sn", "Sn", "S", "S", "Sn", "Sn", "S", "S", "Sn", "Sn", "S", "S", "Sn", "Sn", "S", "S", "Ti", "Ti", "Ti", "Ti", "Ti", "Ti", "Ti", "Ti", "Ti", "Ti", "Ti", "Ti", "N", "N", "N", "N", "N", "N", "N", "N", "N", "N", "N", "N", "Ti", "Ti", "Ti", "Ti", "Ti", "Ti", "Ti", "Ti", "Ti", "Ti", "Ti", "Ti", "N", "N", "N", "N", "N", "N", "N", "N", "N", "N", "N", "N", "Ti", "Ti", "Ti", "Ti", "Ti", "Ti", "Ti", "Ti", "Ti", "Ti", "Ti", "Ti", "N", "N", "N", "N", "N", "N", "N", "N", "N", "N", "N", "N", "Ti", "Ti", "Ti", "Ti", "Ti", "Ti", "Ti", "Ti", "Ti", "Ti", "Ti", "Ti", "N", "N", "N", "N", "N", "N", "N", "N", "N", "N", "N", "N", "Ti", "Ti", "Ti", "Ti", "Ti", "Ti", "Ti", "Ti", "Ti", "Ti", "Ti", "Ti", "N", "N", "N", "N", "N", "N", "N", "N", "N", "N", "N", "N"], "positions_A": [[-14.385, 7.688, 18.647], [-12.382, 9.794, 21.582], [-14.347, 7.998, 21.215], [-12.392, 10.153, 19.01], [-14.404, 11.861, 18.66], [-12.371, 14.192, 21.392], [-14.35, 12.406, 21.137], [-12.364, 14.577, 18.779], [-10.398, 7.752, 18.674], [-8.415, 9.792, 21.584], [-10.397, 8.031, 21.264], [-8.398, 10.149, 19.012], [-10.39, 11.959, 18.687], [-8.428, 14.192, 21.391], [-10.397, 12.375, 21.196], [-8.434, 14.58, 18.778], [-6.404, 7.688, 18.647], [-4.46, 9.716, 21.707], [-6.446, 7.997, 21.216], [-4.456, 10.115, 19.188], [-6.382, 11.859, 18.66], [-4.461, 14.168, 21.494], [-6.445, 12.407, 21.137], [-4.458, 14.556, 18.931], [-8.903, 5.796, 15.541], [-5.936, 5.798, 15.512], [-2.973, 5.798, 15.512], [-0.006, 5.796, 15.541], [-8.913, 2.9, 15.511], [-5.943, 2.904, 15.531], [-2.966, 2.904, 15.531], [0.004, 2.9, 15.511], [-8.911, 0.002, 15.517], [-5.942, -0.006, 15.528], [-2.967, -0.006, 15.528], [0.002, 0.002, 15.517], [-10.393, 1.45, 15.678], [-7.425, 1.449, 15.67], [-4.454, 1.449, 15.685], [-1.483, 1.449, 15.669], [-10.393, 7.244, 15.669], [-7.429, 7.248, 15.654], [-4.454, 7.248, 15.662], [-1.479, 7.248, 15.656], [-10.393, 4.354, 15.654], [-7.428, 4.351, 15.655], [-4.454, 4.352, 15.659], [-1.48, 4.351, 15.656], [-10.393, 7.251, 13.491], [-7.424, 7.251, 13.491], [-4.454, 7.251, 13.491], [-1.485, 7.251, 13.491], [-10.393, 4.351, 13.491], [-7.424, 4.351, 13.491], [-4.454, 4.351, 13.491], [-1.485, 4.351, 13.491], [-10.393, 1.45, 13.491], [-7.424, 1.45, 13.491], [-4.454, 1.45, 13.491], [-1.485, 1.45, 13.491], [0.0, 2.9, 13.494], [-8.908, 2.9, 13.494], [-5.939, 2.9, 13.494], [-2.97, 2.9, 13.494], [0.0, 0.0, 13.494], [-8.908, 0.0, 13.494], [-5.939, 0.0, 13.494], [-2.97, 0.0, 13.494], [0.0, 5.801, 13.494], [-8.908, 5.801, 13.494], [-5.939, 5.801, 13.494], [-2.97, 5.801, 13.494], [0.0, 0.0, 11.356], [-8.908, 0.0, 11.356], [-5.939, 0.0, 11.356], [-2.97, 0.0, 11.356], [0.0, 5.801, 11.356], [-8.908, 5.801, 11.356], [-5.939, 5.801, 11.356], [-2.97, 5.801, 11.356], [0.0, 2.9, 11.356], [-8.908, 2.9, 11.356], [-5.939, 2.9, 11.356], [-2.97, 2.9, 11.356], [-1.485, 4.351, 11.353], [-10.393, 4.351, 11.353], [-7.424, 4.351, 11.353], [-4.454, 4.351, 11.353], [-1.485, 1.45, 11.353], [-10.393, 1.45, 11.353], [-7.424, 1.45, 11.353], [-4.454, 1.45, 11.353], [-1.485, 7.251, 11.353], [-10.393, 7.251, 11.353], [-7.424, 7.251, 11.353], [-4.454, 7.251, 11.353], [-1.485, 1.45, 9.224], [-10.393, 1.45, 9.224], [-7.424, 1.45, 9.224], [-4.454, 1.45, 9.224], [-1.485, 7.251, 9.224], [-10.393, 7.251, 9.224], [-7.424, 7.251, 9.224], [-4.454, 7.251, 9.224], [-1.485, 4.351, 9.224], [-10.393, 4.351, 9.224], [-7.424, 4.351, 9.224], [-4.454, 4.351, 9.224], [-2.97, 5.801, 9.221], [0.0, 5.801, 9.221], [-8.908, 5.801, 9.221], [-5.939, 5.801, 9.221], [-2.97, 2.9, 9.221], [0.0, 2.9, 9.221], [-8.908, 2.9, 9.221], [-5.939, 2.9, 9.221], [-2.97, 0.0, 9.221], [0.0, 0.0, 9.221], [-8.908, 0.0, 9.221], [-5.939, 0.0, 9.221], [-2.97, 2.9, 7.206], [0.0, 2.9, 7.206], [-8.908, 2.9, 7.206], [-5.939, 2.9, 7.206], [-2.97, 0.0, 7.206], [0.0, 0.0, 7.206], [-8.908, 0.0, 7.206], [-5.939, 0.0, 7.206], [-2.97, 5.801, 7.206], [0.0, 5.801, 7.206], [-8.908, 5.801, 7.206], [-5.939, 5.801, 7.206], [-4.454, 7.251, 7.0], [-1.485, 7.251, 7.0], [-10.393, 7.251, 7.0], [-7.424, 7.251, 7.0], [-4.454, 4.351, 7.0], [-1.485, 4.351, 7.0], [-10.393, 4.351, 7.0], [-7.424, 4.351, 7.0], [-4.454, 1.45, 7.0], [-1.485, 1.45, 7.0], [-10.393, 1.45, 7.0], [-7.424, 1.45, 7.0]]}, "structure_after_dft": {"cell_A": [[0.0, 8.701, 0.0], [-11.878, 0.0, 0.0], [0.0, 0.0, 28.707]], "symbols": ["Sn", "Sn", "S", "S", "Sn", "Sn", "S", "S", "Sn", "Sn", "S", "S", "Sn", "Sn", "S", "S", "Sn", "Sn", "S", "S", "Sn", "Sn", "S", "S", "Ti", "Ti", "Ti", "Ti", "Ti", "Ti", "Ti", "Ti", "Ti", "Ti", "Ti", "Ti", "N", "N", "N", "N", "N", "N", "N", "N", "N", "N", "N", "N", "Ti", "Ti", "Ti", "Ti", "Ti", "Ti", "Ti", "Ti", "Ti", "Ti", "Ti", "Ti", "N", "N", "N", "N", "N", "N", "N", "N", "N", "N", "N", "N", "Ti", "Ti", "Ti", "Ti", "Ti", "Ti", "Ti", "Ti", "Ti", "Ti", "Ti", "Ti", "N", "N", "N", "N", "N", "N", "N", "N", "N", "N", "N", "N", "Ti", "Ti", "Ti", "Ti", "Ti", "Ti", "Ti", "Ti", "Ti", "Ti", "Ti", "Ti", "N", "N", "N", "N", "N", "N", "N", "N", "N", "N", "N", "N", "Ti", "Ti", "Ti", "Ti", "Ti", "Ti", "Ti", "Ti", "Ti", "Ti", "Ti", "Ti", "N", "N", "N", "N", "N", "N", "N", "N", "N", "N", "N", "N"], "positions_A": [[-14.377, 7.731, 18.541], [-12.381, 9.772, 21.513], [-14.348, 7.989, 21.122], [-12.386, 10.156, 18.959], [-14.39, 11.83, 18.569], [-12.375, 14.199, 21.278], [-14.348, 12.413, 21.032], [-12.382, 14.595, 18.662], [-10.397, 7.772, 18.547], [-8.412, 9.773, 21.511], [-10.397, 8.019, 21.162], [-8.407, 10.156, 18.957], [-10.396, 11.999, 18.574], [-8.418, 14.198, 21.277], [-10.396, 12.412, 21.093], [-8.412, 14.596, 18.66], [-6.415, 7.731, 18.541], [-4.457, 9.72, 21.645], [-6.444, 7.99, 21.122], [-4.457, 10.128, 19.142], [-6.403, 11.83, 18.568], [-4.458, 14.186, 21.374], [-6.446, 12.413, 21.031], [-4.457, 14.591, 18.82], [-8.895, 5.793, 15.553], [-5.926, 5.795, 15.515], [-2.982, 5.795, 15.515], [-0.013, 5.793, 15.552], [-8.91, 2.898, 15.519], [-5.942, 2.912, 15.548], [-2.966, 2.912, 15.548], [0.002, 2.898, 15.519], [-8.909, 0.012, 15.522], [-5.941, -0.005, 15.55], [-2.967, -0.005, 15.55], [0.0, 0.012, 15.523], [-10.393, 1.45, 15.676], [-7.427, 1.449, 15.664], [-4.454, 1.449, 15.67], [-1.482, 1.449, 15.664], [-10.393, 7.243, 15.664], [-7.431, 7.247, 15.646], [-4.454, 7.248, 15.654], [-1.477, 7.247, 15.646], [-10.393, 4.359, 15.64], [-7.428, 4.355, 15.64], [-4.454, 4.354, 15.647], [-1.48, 4.355, 15.64], [-10.393, 7.251, 13.504], [-7.424, 7.251, 13.504], [-4.454, 7.251, 13.504], [-1.485, 7.251, 13.504], [-10.393, 4.351, 13.504], [-7.424, 4.351, 13.504], [-4.454, 4.351, 13.504], [-1.485, 4.351, 13.504], [-10.393, 1.45, 13.504], [-7.424, 1.45, 13.504], [-4.454, 1.45, 13.504], [-1.485, 1.45, 13.504], [0.0, 2.9, 13.494], [-8.908, 2.9, 13.494], [-5.939, 2.9, 13.494], [-2.97, 2.9, 13.494], [0.0, 0.0, 13.494], [-8.908, 0.0, 13.494], [-5.939, 0.0, 13.494], [-2.97, 0.0, 13.494], [0.0, 5.801, 13.494], [-8.908, 5.801, 13.494], [-5.939, 5.801, 13.494], [-2.97, 5.801, 13.494], [0.0, 0.0, 11.362], [-8.908, 0.0, 11.362], [-5.939, 0.0, 11.362], [-2.97, 0.0, 11.362], [0.0, 5.801, 11.362], [-8.908, 5.801, 11.362], [-5.939, 5.801, 11.362], [-2.97, 5.801, 11.362], [0.0, 2.9, 11.362], [-8.908, 2.9, 11.362], [-5.939, 2.9, 11.362], [-2.97, 2.9, 11.362], [-1.485, 4.351, 11.368], [-10.393, 4.351, 11.368], [-7.424, 4.351, 11.368], [-4.454, 4.351, 11.368], [-1.485, 1.45, 11.368], [-10.393, 1.45, 11.368], [-7.424, 1.45, 11.368], [-4.454, 1.45, 11.368], [-1.485, 7.251, 11.368], [-10.393, 7.251, 11.368], [-7.424, 7.251, 11.368], [-4.454, 7.251, 11.368], [-1.485, 1.45, 9.235], [-10.393, 1.45, 9.235], [-7.424, 1.45, 9.235], [-4.454, 1.45, 9.235], [-1.485, 7.251, 9.235], [-10.393, 7.251, 9.235], [-7.424, 7.251, 9.235], [-4.454, 7.251, 9.235], [-1.485, 4.351, 9.235], [-10.393, 4.351, 9.235], [-7.424, 4.351, 9.235], [-4.454, 4.351, 9.235], [-2.97, 5.801, 9.243], [0.0, 5.801, 9.243], [-8.908, 5.801, 9.243], [-5.939, 5.801, 9.243], [-2.97, 2.9, 9.243], [0.0, 2.9, 9.243], [-8.908, 2.9, 9.243], [-5.939, 2.9, 9.243], [-2.97, 0.0, 9.243], [0.0, 0.0, 9.243], [-8.908, 0.0, 9.243], [-5.939, 0.0, 9.243], [-2.97, 2.9, 7.227], [0.0, 2.9, 7.227], [-8.908, 2.9, 7.227], [-5.939, 2.9, 7.227], [-2.97, 0.0, 7.227], [0.0, 0.0, 7.227], [-8.908, 0.0, 7.227], [-5.939, 0.0, 7.227], [-2.97, 5.801, 7.227], [0.0, 5.801, 7.227], [-8.908, 5.801, 7.227], [-5.939, 5.801, 7.227], [-4.454, 7.251, 7.046], [-1.485, 7.251, 7.046], [-10.393, 7.251, 7.046], [-7.424, 7.251, 7.046], [-4.454, 4.351, 7.046], [-1.485, 4.351, 7.046], [-10.393, 4.351, 7.046], [-7.424, 4.351, 7.046], [-4.454, 1.45, 7.046], [-1.485, 1.45, 7.046], [-10.393, 1.45, 7.046], [-7.424, 1.45, 7.046]]}}, {"contact_thickness": "6 planes", "contact_strains": [-0.006, -0.0291], "area_A2": 103.35, "weight": 0.5, "values": {"electron_barrier_eV": 0.26, "hole_barrier_eV": 1.878, "work_function_of_slab_underside_eV": 2.823, "vacuum_level_change_on_adding_sheet_eV": 0.502, "rigid_work_of_separation_J_per_m2": 0.642, "spacing_between_outer_planes_A": 2.992}, "largest_force_eV_per_A": 0.027, "structure_from_learned_potential": {"cell_A": [[0.0, 8.701, 0.0], [-11.878, 0.0, 0.0], [0.0, 0.0, 30.853]], "symbols": ["Sn", "Sn", "S", "S", "Sn", "Sn", "S", "S", "Sn", "Sn", "S", "S", "Sn", "Sn", "S", "S", "Sn", "Sn", "S", "S", "Sn", "Sn", "S", "S", "Ti", "Ti", "Ti", "Ti", "Ti", "Ti", "Ti", "Ti", "Ti", "Ti", "Ti", "Ti", "N", "N", "N", "N", "N", "N", "N", "N", "N", "N", "N", "N", "Ti", "Ti", "Ti", "Ti", "Ti", "Ti", "Ti", "Ti", "Ti", "Ti", "Ti", "Ti", "N", "N", "N", "N", "N", "N", "N", "N", "N", "N", "N", "N", "Ti", "Ti", "Ti", "Ti", "Ti", "Ti", "Ti", "Ti", "Ti", "Ti", "Ti", "Ti", "N", "N", "N", "N", "N", "N", "N", "N", "N", "N", "N", "N", "Ti", "Ti", "Ti", "Ti", "Ti", "Ti", "Ti", "Ti", "Ti", "Ti", "Ti", "Ti", "N", "N", "N", "N", "N", "N", "N", "N", "N", "N", "N", "N", "Ti", "Ti", "Ti", "Ti", "Ti", "Ti", "Ti", "Ti", "Ti", "Ti", "Ti", "Ti", "N", "N", "N", "N", "N", "N", "N", "N", "N", "N", "N", "N", "Ti", "Ti", "Ti", "Ti", "Ti", "Ti", "Ti", "Ti", "Ti", "Ti", "Ti", "Ti", "N", "N", "N", "N", "N", "N", "N", "N", "N", "N", "N", "N"], "positions_A": [[-9.349, 0.255, 20.808], [-7.427, 2.562, 23.643], [-9.411, 0.801, 23.286], [-7.424, 2.95, 21.08], [-9.37, 4.782, 20.795], [-7.426, 6.813, 23.853], [-9.412, 5.093, 23.364], [-7.422, 7.213, 21.334], [-5.492, 0.258, 20.808], [-3.459, 2.586, 23.539], [-5.438, 0.801, 23.286], [-3.453, 2.971, 20.926], [-5.474, 4.783, 20.795], [-3.471, 6.89, 23.729], [-5.436, 5.094, 23.362], [-3.481, 7.248, 21.157], [-1.478, 0.353, 20.833], [0.483, 2.587, 23.54], [-1.485, 0.769, 23.342], [0.479, 2.973, 20.927], [-1.485, 4.848, 20.822], [0.497, 6.888, 23.731], [-1.486, 5.127, 23.412], [0.514, 7.245, 21.16], [-8.911, 5.795, 17.672], [-5.936, 5.795, 17.672], [-2.967, 5.803, 17.661], [-0.002, 5.803, 17.662], [-8.905, 2.898, 17.657], [-5.942, 2.898, 17.657], [-2.975, 2.896, 17.684], [0.006, 2.896, 17.684], [-8.913, 0.004, 17.676], [-5.935, 0.004, 17.676], [-2.965, 0.0, 17.655], [-0.004, 0.0, 17.656], [-10.397, 1.451, 17.8], [-7.423, 1.452, 17.804], [-4.45, 1.451, 17.801], [-1.485, 1.454, 17.799], [-10.394, 7.25, 17.816], [-7.423, 7.25, 17.83], [-4.452, 7.25, 17.814], [-1.484, 7.251, 17.822], [-10.398, 4.348, 17.799], [-7.424, 4.348, 17.808], [-4.448, 4.348, 17.801], [-1.484, 4.344, 17.814], [-10.393, 7.251, 15.623], [-7.424, 7.251, 15.623], [-4.454, 7.251, 15.623], [-1.485, 7.251, 15.623], [-10.393, 4.351, 15.623], [-7.424, 4.351, 15.623], [-4.454, 4.351, 15.623], [-1.485, 4.351, 15.623], [-10.393, 1.45, 15.623], [-7.424, 1.45, 15.623], [-4.454, 1.45, 15.623], [-1.485, 1.45, 15.623], [0.0, 2.9, 15.651], [-8.908, 2.9, 15.651], [-5.939, 2.9, 15.651], [-2.97, 2.9, 15.651], [0.0, 0.0, 15.651], [-8.908, 0.0, 15.651], [-5.939, 0.0, 15.651], [-2.97, 0.0, 15.651], [0.0, 5.801, 15.651], [-8.908, 5.801, 15.651], [-5.939, 5.801, 15.651], [-2.97, 5.801, 15.651], [0.0, 0.0, 13.542], [-8.908, 0.0, 13.542], [-5.939, 0.0, 13.542], [-2.97, 0.0, 13.542], [0.0, 5.801, 13.542], [-8.908, 5.801, 13.542], [-5.939, 5.801, 13.542], [-2.97, 5.801, 13.542], [0.0, 2.9, 13.542], [-8.908, 2.9, 13.542], [-5.939, 2.9, 13.542], [-2.97, 2.9, 13.542], [-1.485, 4.351, 13.468], [-10.393, 4.351, 13.468], [-7.424, 4.351, 13.468], [-4.454, 4.351, 13.468], [-1.485, 1.45, 13.468], [-10.393, 1.45, 13.468], [-7.424, 1.45, 13.468], [-4.454, 1.45, 13.468], [-1.485, 7.251, 13.468], [-10.393, 7.251, 13.468], [-7.424, 7.251, 13.468], [-4.454, 7.251, 13.468], [-1.485, 1.45, 11.317], [-10.393, 1.45, 11.317], [-7.424, 1.45, 11.317], [-4.454, 1.45, 11.317], [-1.485, 7.251, 11.317], [-10.393, 7.251, 11.317], [-7.424, 7.251, 11.317], [-4.454, 7.251, 11.317], [-1.485, 4.351, 11.317], [-10.393, 4.351, 11.317], [-7.424, 4.351, 11.317], [-4.454, 4.351, 11.317], [-2.97, 5.801, 11.382], [0.0, 5.801, 11.382], [-8.908, 5.801, 11.382], [-5.939, 5.801, 11.382], [-2.97, 2.9, 11.382], [0.0, 2.9, 11.382], [-8.908, 2.9, 11.382], [-5.939, 2.9, 11.382], [-2.97, 0.0, 11.382], [0.0, 0.0, 11.382], [-8.908, 0.0, 11.382], [-5.939, 0.0, 11.382], [-2.97, 2.9, 9.235], [0.0, 2.9, 9.235], [-8.908, 2.9, 9.235], [-5.939, 2.9, 9.235], [-2.97, 0.0, 9.235], [0.0, 0.0, 9.235], [-8.908, 0.0, 9.235], [-5.939, 0.0, 9.235], [-2.97, 5.801, 9.235], [0.0, 5.801, 9.235], [-8.908, 5.801, 9.235], [-5.939, 5.801, 9.235], [-4.454, 7.251, 9.209], [-1.485, 7.251, 9.209], [-10.393, 7.251, 9.209], [-7.424, 7.251, 9.209], [-4.454, 4.351, 9.209], [-1.485, 4.351, 9.209], [-10.393, 4.351, 9.209], [-7.424, 4.351, 9.209], [-4.454, 1.45, 9.209], [-1.485, 1.45, 9.209], [-10.393, 1.45, 9.209], [-7.424, 1.45, 9.209], [-4.454, 4.351, 7.206], [-1.485, 4.351, 7.206], [-10.393, 4.351, 7.206], [-7.424, 4.351, 7.206], [-4.454, 1.45, 7.206], [-1.485, 1.45, 7.206], [-10.393, 1.45, 7.206], [-7.424, 1.45, 7.206], [-4.454, 7.251, 7.206], [-1.485, 7.251, 7.206], [-10.393, 7.251, 7.206], [-7.424, 7.251, 7.206], [-5.939, 0.0, 7.0], [-2.97, 0.0, 7.0], [0.0, 0.0, 7.0], [-8.908, 0.0, 7.0], [-5.939, 5.801, 7.0], [-2.97, 5.801, 7.0], [0.0, 5.801, 7.0], [-8.908, 5.801, 7.0], [-5.939, 2.9, 7.0], [-2.97, 2.9, 7.0], [0.0, 2.9, 7.0], [-8.908, 2.9, 7.0]]}, "structure_after_dft": {"cell_A": [[0.0, 8.701, 0.0], [-11.878, 0.0, 0.0], [0.0, 0.0, 30.853]], "symbols": ["Sn", "Sn", "S", "S", "Sn", "Sn", "S", "S", "Sn", "Sn", "S", "S", "Sn", "Sn", "S", "S", "Sn", "Sn", "S", "S", "Sn", "Sn", "S", "S", "Ti", "Ti", "Ti", "Ti", "Ti", "Ti", "Ti", "Ti", "Ti", "Ti", "Ti", "Ti", "N", "N", "N", "N", "N", "N", "N", "N", "N", "N", "N", "N", "Ti", "Ti", "Ti", "Ti", "Ti", "Ti", "Ti", "Ti", "Ti", "Ti", "Ti", "Ti", "N", "N", "N", "N", "N", "N", "N", "N", "N", "N", "N", "N", "Ti", "Ti", "Ti", "Ti", "Ti", "Ti", "Ti", "Ti", "Ti", "Ti", "Ti", "Ti", "N", "N", "N", "N", "N", "N", "N", "N", "N", "N", "N", "N", "Ti", "Ti", "Ti", "Ti", "Ti", "Ti", "Ti", "Ti", "Ti", "Ti", "Ti", "Ti", "N", "N", "N", "N", "N", "N", "N", "N", "N", "N", "N", "N", "Ti", "Ti", "Ti", "Ti", "Ti", "Ti", "Ti", "Ti", "Ti", "Ti", "Ti", "Ti", "N", "N", "N", "N", "N", "N", "N", "N", "N", "N", "N", "N", "Ti", "Ti", "Ti", "Ti", "Ti", "Ti", "Ti", "Ti", "Ti", "Ti", "Ti", "Ti", "N", "N", "N", "N", "N", "N", "N", "N", "N", "N", "N", "N"], "positions_A": [[-9.373, 0.242, 20.72], [-7.423, 2.583, 23.528], [-9.41, 0.805, 23.188], [-7.423, 2.987, 20.973], [-9.385, 4.825, 20.694], [-7.423, 6.826, 23.773], [-9.409, 5.088, 23.274], [-7.423, 7.225, 21.262], [-5.474, 0.242, 20.72], [-3.462, 2.59, 23.426], [-5.437, 0.805, 23.188], [-3.464, 2.984, 20.811], [-5.46, 4.825, 20.694], [-3.469, 6.871, 23.657], [-5.437, 5.088, 23.274], [-3.479, 7.251, 21.099], [-1.484, 0.387, 20.721], [0.494, 2.59, 23.426], [-1.484, 0.802, 23.24], [0.496, 2.985, 20.811], [-1.484, 4.869, 20.698], [0.501, 6.871, 23.657], [-1.484, 5.116, 23.309], [0.51, 7.25, 21.1], [-8.91, 5.796, 17.664], [-5.938, 5.796, 17.664], [-2.97, 5.812, 17.639], [0.0, 5.812, 17.639], [-8.896, 2.894, 17.63], [-5.952, 2.894, 17.63], [-2.983, 2.893, 17.667], [0.014, 2.893, 17.667], [-8.911, 0.01, 17.662], [-5.936, 0.01, 17.662], [-2.968, -0.002, 17.634], [-0.001, -0.002, 17.634], [-10.398, 1.454, 17.768], [-7.424, 1.452, 17.776], [-4.449, 1.454, 17.768], [-1.485, 1.46, 17.766], [-10.394, 7.25, 17.792], [-7.424, 7.25, 17.798], [-4.453, 7.25, 17.792], [-1.485, 7.251, 17.805], [-10.401, 4.347, 17.775], [-7.424, 4.348, 17.784], [-4.446, 4.347, 17.775], [-1.485, 4.342, 17.792], [-10.393, 7.251, 15.606], [-7.424, 7.251, 15.606], [-4.454, 7.251, 15.606], [-1.485, 7.251, 15.606], [-10.393, 4.351, 15.606], [-7.424, 4.351, 15.606], [-4.454, 4.351, 15.606], [-1.485, 4.351, 15.606], [-10.393, 1.45, 15.606], [-7.424, 1.45, 15.606], [-4.454, 1.45, 15.606], [-1.485, 1.45, 15.606], [0.0, 2.9, 15.642], [-8.908, 2.9, 15.642], [-5.939, 2.9, 15.642], [-2.97, 2.9, 15.642], [0.0, 0.0, 15.642], [-8.908, 0.0, 15.642], [-5.939, 0.0, 15.642], [-2.97, 0.0, 15.642], [0.0, 5.801, 15.642], [-8.908, 5.801, 15.642], [-5.939, 5.801, 15.642], [-2.97, 5.801, 15.642], [0.0, 0.0, 13.535], [-8.908, 0.0, 13.535], [-5.939, 0.0, 13.535], [-2.97, 0.0, 13.535], [0.0, 5.801, 13.535], [-8.908, 5.801, 13.535], [-5.939, 5.801, 13.535], [-2.97, 5.801, 13.535], [0.0, 2.9, 13.535], [-8.908, 2.9, 13.535], [-5.939, 2.9, 13.535], [-2.97, 2.9, 13.535], [-1.485, 4.351, 13.474], [-10.393, 4.351, 13.474], [-7.424, 4.351, 13.474], [-4.454, 4.351, 13.474], [-1.485, 1.45, 13.474], [-10.393, 1.45, 13.474], [-7.424, 1.45, 13.474], [-4.454, 1.45, 13.474], [-1.485, 7.251, 13.474], [-10.393, 7.251, 13.474], [-7.424, 7.251, 13.474], [-4.454, 7.251, 13.474], [-1.485, 1.45, 11.339], [-10.393, 1.45, 11.339], [-7.424, 1.45, 11.339], [-4.454, 1.45, 11.339], [-1.485, 7.251, 11.339], [-10.393, 7.251, 11.339], [-7.424, 7.251, 11.339], [-4.454, 7.251, 11.339], [-1.485, 4.351, 11.339], [-10.393, 4.351, 11.339], [-7.424, 4.351, 11.339], [-4.454, 4.351, 11.339], [-2.97, 5.801, 11.403], [0.0, 5.801, 11.403], [-8.908, 5.801, 11.403], [-5.939, 5.801, 11.403], [-2.97, 2.9, 11.403], [0.0, 2.9, 11.403], [-8.908, 2.9, 11.403], [-5.939, 2.9, 11.403], [-2.97, 0.0, 11.403], [0.0, 0.0, 11.403], [-8.908, 0.0, 11.403], [-5.939, 0.0, 11.403], [-2.97, 2.9, 9.277], [0.0, 2.9, 9.277], [-8.908, 2.9, 9.277], [-5.939, 2.9, 9.277], [-2.97, 0.0, 9.277], [0.0, 0.0, 9.277], [-8.908, 0.0, 9.277], [-5.939, 0.0, 9.277], [-2.97, 5.801, 9.277], [0.0, 5.801, 9.277], [-8.908, 5.801, 9.277], [-5.939, 5.801, 9.277], [-4.454, 7.251, 9.236], [-1.485, 7.251, 9.236], [-10.393, 7.251, 9.236], [-7.424, 7.251, 9.236], [-4.454, 4.351, 9.236], [-1.485, 4.351, 9.236], [-10.393, 4.351, 9.236], [-7.424, 4.351, 9.236], [-4.454, 1.45, 9.236], [-1.485, 1.45, 9.236], [-10.393, 1.45, 9.236], [-7.424, 1.45, 9.236], [-4.454, 4.351, 7.249], [-1.485, 4.351, 7.249], [-10.393, 4.351, 7.249], [-7.424, 4.351, 7.249], [-4.454, 1.45, 7.249], [-1.485, 1.45, 7.249], [-10.393, 1.45, 7.249], [-7.424, 1.45, 7.249], [-4.454, 7.251, 7.249], [-1.485, 7.251, 7.249], [-10.393, 7.251, 7.249], [-7.424, 7.251, 7.249], [-5.939, 0.0, 7.06], [-2.97, 0.0, 7.06], [0.0, 0.0, 7.06], [-8.908, 0.0, 7.06], [-5.939, 5.801, 7.06], [-2.97, 5.801, 7.06], [0.0, 5.801, 7.06], [-8.908, 5.801, 7.06], [-5.939, 2.9, 7.06], [-2.97, 2.9, 7.06], [0.0, 2.9, 7.06], [-8.908, 2.9, 7.06]]}}], "run_times": ["starting structure from the learned potential PET-MAD, 2 runs (144 to 168 atoms): 67 to 70 s each on 16 vCPUs (AMD EPYC).", "r²SCAN+rVV10 relaxation in our DFT code, 2 runs (144 to 168 atoms): 249 to 624 s each on 60 vCPUs (AMD EPYC).", "r²SCAN+rVV10 single point in our DFT code, 2 runs (144 to 168 atoms): 201 to 244 s each on 60 vCPUs (AMD EPYC).", "r²SCAN+rVV10 single points on the whole and its two parts in our DFT code, 2 runs (144 to 168 atoms): 207 to 243 s each on 60 vCPUs (AMD EPYC)."]}